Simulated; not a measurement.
{"formula": "ScRh", "space_group": "Pm-3m", "property": "relaxed structure and ground state", "method": {"name": "PBE", "program": "VASP 6.6.1", "in_general": "The crystal is relaxed with density functional theory in VASP, a plane-wave PAW code, using PBE, a GGA functional, with spin. DFT starts from a learned potential's guess (PET-MAD or PET-OMat) where that lies near the starting structure, and from the starting structure too where the guess goes far. A few collinear magnetic orders are tried wherever a moment survives, and the relaxation keeps the starting symmetry unless such an order lowers it. All this is at 0 K, for perfectly ordered crystals, without zero-point energy, spin–orbit coupling, a Hubbard U or long-range dispersion forces. VASP gives the energies, forces and stresses, and our own optimiser moves the atoms and the cell, with the stress corrected for the finite cutoff."}, "structure": {"cell": {"a": 3.229}, "sites": [["Sc", "1a", 0, 0, 0], ["Rh", "1b", 0.5, 0.5, 0.5]], "relaxed_in": "PBE", "starting_structure": "a measured one from the Crystallography Open Database", "before_relaxation": {"space_group": "Pm-3m", "cell": {"a": 3.204}, "sites": [["Sc", "1a", 0, 0, 0], ["Rh", "1b", 0.5, 0.5, 0.5]]}}, "values": {"volume_Å3_per_atom": 16.83, "density_g_per_cm3": 7.29, "formation_energy_eV_per_atom": -1.009, "band_gap_eV": 0.0, "magnetic_order": "none"}, "measured": ["Measured at an unlisted temperature: a = 3.204 Å (Dwight et al., Acta Crystallographica 18, 835, 1965; COD 2310892). The relaxed volume is 2.4% larger."], "notes_on_the_results": {"notes": ["Relaxed ScRh: space group Pm-3m, 2 atoms in the primitive cell, 16.83 Å³ per atom, 7.29 g/cm³", "Neighbours: Sc has 8 Rh at 2.80 Å and 6 Sc at 3.23 Å. Rh has 8 Sc at 2.80 Å and 6 Rh at 3.23 Å.", "Formation energy: −1.009 eV per atom, from hcp Sc (space group P6_3/mmc) and fcc Rh (space group Fm-3m).", "Magnetism: no moments. No lower state came from starting with parallel spins.", "Band gap (PBE): none, so it is a metal. The density of states at the Fermi level, averaged over about 0.1 eV, is 0.32 per eV per atom."]}, "run_times": {"this_calculation": ["VASP, PBE single point, 3 runs (2 atoms, light settings): from 6 s (1,372 k-points) to 15 s (128 k-points, spin-polarised) on 16 vCPUs, summing to 31 s.", "The learned potential PET-OMat, finite-difference Hessian to precondition DFT's relaxation, 2 runs (2 atoms): 8 to 9 s each on 4 vCPUs (AMD EPYC).", "VASP, PBE relaxation, 2 runs (2 atoms, 2 steps): 14 s (1,372 k-points) and 22 s (3,456 k-points) on 16 vCPUs.", "VASP, PBE single point with band energies (2 atoms, 1,372 k-points, bands at 140 k-points): 12 s on 16 vCPUs (AMD EPYC).", "Together these used 22 vCPU-minutes."]}}